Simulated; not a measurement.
{"series": "Core levels after adsorption of the compounds MCl4 on amorphous HfO₂ with 6.7 F per nm²", "what_changes": "the central atom M", "about": "These values are gathered from the members' own records, and the series may have further members that aren't given here. A pair of members is compared in the methods that have both. The methods disagree on it if two put it in opposite orders, each by more than any stated margin, and it's otherwise too close to tell if one is within that margin. Signs are counted likewise. A percentage is null where the mean size is within the margin. Agreement between methods doesn't show that they're right.", "quantities": [{"quantity": "shift of the named atom's line from the free molecule's, in eV", "methods_and_checks": ["Plane-wave PAW DFT in VASP 6.6.1, as the difference of total energies with and without a core hole, corrected on a surface for the hole's periodic images. Each functional takes the same structure, which r²SCAN+rVV10 in our DFT code relaxed, mostly from a learned potential's proposal. Each element's binding energies are tied to one measured line, so the functionals' agreement on their size shows little, and it's their changes between members that test them. The runs have a frozen core, and on our test molecules r²SCAN's 2p shifts of Al, Si, P and S were on average 6 to 7% larger than all-electron PySCF's, by up to 0.6 eV, and some metals' were off by as large a share or more. A small shift whose initial- and final-state parts nearly cancel can be off by a larger one. A member with unlike atoms of an element gives the sort that its note names. Unless the quantity names an element, that atom can be of another element from one member to the next, as the one that binds comes first. Outside metals each face has its own zero, its vacuum level, so a change of binding energy between faces includes that of their potentials, and spectra wouldn't show it as it stands. Members can differ in their site and coverage, and their own records have the known errors."], "members": [{"member": "SiCl4", "note": "2p3/2 of Si in SiCl4, bonded to 4 Cl; counted from free SiCl4's Si bonded to 4 Cl; its sort is unchecked against measurements", "r²SCAN": -0.14, "HSE06": -0.11, "PBEsol": -0.23}, {"member": "TiCl4", "note": "2p3/2 of Ti in TiCl4, bonded to 4 Cl, and to O and F of the surface; counted from free TiCl4's Ti bonded to 4 Cl; its own record has a doubt; its sort is unchecked against measurements. Its energy was slow to settle, probably as electrons drifted into a level that the hole pulls down, so every functional's value may include some or all of that transfer. Its values, but for PBEsol's, are from a second start, which stops sooner, with less transfer of electrons, and where a transfer is real the first may be the better.", "r²SCAN": -1.35, "HSE06": -1.2, "PBEsol": -1.39}, {"member": "ZrCl4", "note": "3d5/2 of Zr in ZrCl4, bonded to 4 Cl, and to 2 F of the surface; counted from free ZrCl4's Zr bonded to 4 Cl; its sort is unchecked against measurements", "r²SCAN": -0.47, "HSE06": -0.36, "PBEsol": -0.57}, {"member": "HfCl4", "note": "4f7/2 of Hf in HfCl4, bonded to 4 Cl, and to 2 F of the surface; counted from free HfCl4's Hf bonded to 4 Cl; its sort is unchecked against measurements", "r²SCAN": -0.6, "HSE06": -0.54, "PBEsol": -0.72}], "agreement": {"margin": 0.1, "all methods": {"on_each_member's_sign": {"agree": 4, "disagree": 0}, "on_each_pair's_order": {"agree": 6, "disagree": 0}}, "HSE06 against r²SCAN": {"on_each_member's_sign": {"agree": 4, "disagree": 0}, "on_each_pair's_order": {"agree": 6, "disagree": 0}, "mean_difference": 0.0875, "mean_absolute_difference_as_percent_of_the_mean_size": 13.7, "mean_absolute_difference_in_changes_between_members_as_percent_of_their_mean_size": 10.9}, "PBEsol against r²SCAN": {"on_each_member's_sign": {"agree": 4, "disagree": 0}, "on_each_pair's_order": {"agree": 6, "disagree": 0}, "mean_difference": -0.0875, "mean_absolute_difference_as_percent_of_the_mean_size": 13.7, "mean_absolute_difference_in_changes_between_members_as_percent_of_their_mean_size": 6.6}}}, {"quantity": "Cl 2p3/2 binding energy from the clean face's vacuum level, in eV", "methods_and_checks": ["Plane-wave PAW DFT in VASP 6.6.1, as the difference of total energies with and without a core hole, corrected on a surface for the hole's periodic images. Each functional takes the same structure, which r²SCAN+rVV10 in our DFT code relaxed, mostly from a learned potential's proposal. Each element's binding energies are tied to one measured line, so the functionals' agreement on their size shows little, and it's their changes between members that test them. The runs have a frozen core, and on our test molecules r²SCAN's 2p shifts of Al, Si, P and S were on average 6 to 7% larger than all-electron PySCF's, by up to 0.6 eV, and some metals' were off by as large a share or more. A small shift whose initial- and final-state parts nearly cancel can be off by a larger one. A member with unlike atoms of an element gives the sort that its note names. Unless the quantity names an element, that atom can be of another element from one member to the next, as the one that binds comes first. Outside metals each face has its own zero, its vacuum level, so a change of binding energy between faces includes that of their potentials, and spectra wouldn't show it as it stands. Members can differ in their site and coverage, and their own records have the known errors."], "members": [{"member": "SiCl4", "note": "2p3/2 of Cl in SiCl4, bonded to Si, and to Hf of the surface; its sort is unchecked against measurements", "r²SCAN": 206.67, "HSE06": 206.69, "PBEsol": 206.54}, {"member": "TiCl4", "note": "2p3/2 of Cl in TiCl4, bonded to Ti, and to 2 Hf of the surface; its own record has a doubt; its sort is unchecked against measurements", "r²SCAN": 204.66, "HSE06": 204.72, "PBEsol": 204.67}, {"member": "ZrCl4", "note": "2p3/2 of Cl in ZrCl4, bonded to Zr, and to 2 Hf of the surface; its sort is unchecked against measurements", "r²SCAN": 205.01, "HSE06": 205.05, "PBEsol": 204.97}, {"member": "HfCl4", "note": "2p3/2 of Cl in HfCl4, bonded to Hf, and to 2 Hf of the surface; its sort is unchecked against measurements", "r²SCAN": 205.06, "HSE06": 205.09, "PBEsol": 205.02}], "agreement": {"margin": 0.1, "all methods": {"on_each_member's_sign": {"agree": 4, "disagree": 0}, "on_each_pair's_order": {"agree": 5, "disagree": 0, "too_close_to_tell": 1}}, "HSE06 against r²SCAN": {"on_each_member's_sign": {"agree": 4, "disagree": 0}, "on_each_pair's_order": {"agree": 5, "disagree": 0, "too_close_to_tell": 1}, "mean_difference": 0.0375, "mean_absolute_difference_as_percent_of_the_mean_size": 0.0, "mean_absolute_difference_in_changes_between_members_as_percent_of_their_mean_size": 2.1}, "PBEsol against r²SCAN": {"on_each_member's_sign": {"agree": 4, "disagree": 0}, "on_each_pair's_order": {"agree": 5, "disagree": 0, "too_close_to_tell": 1}, "mean_difference": -0.05, "mean_absolute_difference_as_percent_of_the_mean_size": 0.0, "mean_absolute_difference_in_changes_between_members_as_percent_of_their_mean_size": 6.9}}}, {"quantity": "shift from the substrate's own line, of a surface atom that the species has changed, in eV", "methods_and_checks": ["Plane-wave PAW DFT in VASP 6.6.1, as the difference of total energies with and without a core hole, corrected on a surface for the hole's periodic images. Each functional takes the same structure, which r²SCAN+rVV10 in our DFT code relaxed, mostly from a learned potential's proposal. Each element's binding energies are tied to one measured line, so the functionals' agreement on their size shows little, and it's their changes between members that test them. The runs have a frozen core, and on our test molecules r²SCAN's 2p shifts of Al, Si, P and S were on average 6 to 7% larger than all-electron PySCF's, by up to 0.6 eV, and some metals' were off by as large a share or more. A small shift whose initial- and final-state parts nearly cancel can be off by a larger one. A member with unlike atoms of an element gives the sort that its note names. Unless the quantity names an element, that atom can be of another element from one member to the next, as the one that binds comes first. Outside metals each face has its own zero, its vacuum level, so a change of binding energy between faces includes that of their potentials, and spectra wouldn't show it as it stands. Members can differ in their site and coverage, and their own records have the known errors."], "members": [{"member": "SiCl4", "note": "4f7/2 of surface Hf bonded to 5 O and F, and to Cl of the species; its sort is unchecked against measurements", "r²SCAN": 0.71, "HSE06": 0.73, "PBEsol": 0.66}, {"member": "TiCl4", "note": "4f7/2 of surface Hf bonded to 6 O, and to Cl of the species; its own record has a doubt; its sort is unchecked against measurements", "r²SCAN": 0.54, "HSE06": 0.56, "PBEsol": 0.49}, {"member": "ZrCl4", "note": "4f7/2 of surface Hf bonded to 5 O and F, and to Cl of the species; its sort is unchecked against measurements", "r²SCAN": 0.6, "HSE06": 0.61, "PBEsol": 0.54}, {"member": "HfCl4", "note": "4f7/2 of surface Hf bonded to 5 O and F, and to Cl of the species; its sort is unchecked against measurements", "r²SCAN": 0.61, "HSE06": 0.63, "PBEsol": 0.55}], "agreement": {"margin": 0.1, "all methods": {"on_each_member's_sign": {"agree": 4, "disagree": 0}, "on_each_pair's_order": {"agree": 2, "disagree": 0, "too_close_to_tell": 4}}, "HSE06 against r²SCAN": {"on_each_member's_sign": {"agree": 4, "disagree": 0}, "on_each_pair's_order": {"agree": 2, "disagree": 0, "too_close_to_tell": 4}, "mean_difference": 0.0175, "mean_absolute_difference_as_percent_of_the_mean_size": 2.8, "mean_absolute_difference_in_changes_between_members_as_percent_of_their_mean_size": null}, "PBEsol against r²SCAN": {"on_each_member's_sign": {"agree": 4, "disagree": 0}, "on_each_pair's_order": {"agree": 2, "disagree": 0, "too_close_to_tell": 4}, "mean_difference": -0.055, "mean_absolute_difference_as_percent_of_the_mean_size": 8.9, "mean_absolute_difference_in_changes_between_members_as_percent_of_their_mean_size": null}}}]}